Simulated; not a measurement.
{"formula": "Co2Ta4Se13", "space_group": "C2/m", "property": "relaxed structure and formation energy", "method": {"name": "r²SCAN+rVV10", "program": "dft", "known_error": "On layered crystals in our tests, it missed measured formation enthalpies by 0.08 eV per atom and volumes by 1.9% on average. Its competing phases and elements may have used any of our builds. Put on one zero, their energies agreed within 0.13 meV per atom in nine of ten, but about one magnetic run in fifty ended in another state."}, "notes": ["The values with spin–orbit coupling rest on a further run, with no atom moved. All the others leave it out.", "The hull is built from a list of measured and predicted phases of these elements, in the same method. Most of those were relaxed by a learned potential and then loosely by DFT, which in a few left the potential's cell as it was.", "In our tests the cohesive energies of 22 transition metals missed by 0.4 eV per atom on average, and a compound carries its elements' errors in proportion.", "A label such as Ta1 counts that element's sites, in the structure's order.", "The formation energy is relative to ferromagnetic fcc Co (lower in r²SCAN+rVV10 than its usual form), bcc Ta and trigonal Se.", "Our list of phases has no other structure of this formula, so none was compared."], "caution": "Some of these results are doubtful; see the notes after them.", "values": {"formation_energy_eV_per_atom": -0.681, "energy_above_hull_meV_per_atom": 50, "cohesive_energy_eV_per_atom": 4.81, "band_gap_eV": 0.0, "states_at_fermi_level_per_eV_per_atom": 0.08, "unenhanced_sommerfeld_coefficient_mJ_per_K2_per_mol_of_atoms": 0.2, "density_g_per_cm3": 7.46, "volume_Å3_per_atom": 21.89, "magnetic_order": "none", "formation_energy_with_spin_orbit_eV_per_atom": -0.679, "band_gap_with_spin_orbit_eV": 0.0, "states_at_fermi_level_with_spin_orbit_per_eV_per_atom": 0.08, "dimensions_of_bonding": 2, "is_polar": false, "nearest_neighbours_Å": {"Co–Se": 2.36, "Ta–Se": 2.5, "Se–Se": 2.62}, "neighbours": {"Co": "5 Se (3 at 2.36 and 2 at 2.41 Å) and 4 Ta (2 at 2.92 and 2 at 2.95 Å) [distorted CoSe₅ square pyramid]", "Ta1 and Ta2": "6 Se at 2.50 to 2.69 Å, 2 Co at 2.92 to 2.95 Å and 2 Ta at 3.40 Å [more Se from 3.51 Å]", "Se1": "4 Se (2 at 2.62 and 2 at 2.64 Å)", "Se2 and Se5": "2 Ta at 2.61 Å and 1 Se at 2.62 to 2.64 Å", "Se3": "3 Ta (2 at 2.59 and 1 at 2.69 Å)", "Se4": "2 Co at 2.36 Å and 1 Ta at 2.50 Å", "Se6": "1 Co at 2.36 Å and 2 Ta at 2.54 Å", "Se7": "2 Co at 2.41 Å and 2 Ta at 2.53 and 2.62 Å"}, "shortest_distances_of_other_pairs_Å": {"Co–Co": 3.4}, "lowest_mixture_of_other_formulas": [{"formula": "CoTaSe4", "space_group": "Pmn2_1", "share_of_atoms": 0.632, "formation_energy_eV_per_atom": -0.67, "structure_is_by_analogy": true}, {"formula": "TaSe3", "space_group": "P2_1/m", "share_of_atoms": 0.21, "formation_energy_eV_per_atom": -0.762, "structure_is_from": "the Materials Project"}, {"formula": "TaSe2", "space_group": "P6_3/mmc", "share_of_atoms": 0.158, "formation_energy_eV_per_atom": -0.938, "structure_is_from": "the Materials Project"}], "energy_above_that_mixture_meV_per_atom": 50}, "structure": {"cell": {"a": 13.161, "b": 3.399, "c": 19.562, "beta": 108.05}, "sites": [["Co", "4i", 0.2328, 0, 0.2859], ["Ta", "4i", 0.2556, 0, 0.5908], ["Ta", "4i", 0.3683, 0, 0.8402], ["Se", "2a", 0, 0, 0], ["Se", "4i", 0.0266, 0, 0.8727], ["Se", "4i", 0.1295, 0, 0.4534], ["Se", "4i", 0.1799, 0, 0.7584], ["Se", "4i", 0.2012, 0, 0.0832], ["Se", "4i", 0.3782, 0, 0.3932], ["Se", "4i", 0.3962, 0, 0.7133]], "relaxed_in": "r²SCAN+rVV10", "before_relaxation": {"source": "a calculated one from the Open Quantum Materials Database", "space_group": "C2/m", "cell": {"a": 13.804, "b": 3.414, "c": 19.647, "beta": 108.24}, "sites": [["Co", "4i", 0.2313, 0, 0.2858], ["Ta", "4i", 0.2547, 0, 0.5902], ["Ta", "4i", 0.3699, 0, 0.8407], ["Se", "2a", 0, 0, 0], ["Se", "4i", 0.0223, 0, 0.8712], ["Se", "4i", 0.1333, 0, 0.4533], ["Se", "4i", 0.1871, 0, 0.7602], ["Se", "4i", 0.1946, 0, 0.0817], ["Se", "4i", 0.374, 0, 0.3923], ["Se", "4i", 0.3926, 0, 0.7131]]}}, "notes_on_the_results": {"notes": ["DFT reaches this structure both by itself and after a learned potential has taken the relaxation's first steps. No distortion of lower symmetry was looked for, except any that an order of spins or orbitals brings, so the crystal may be unstable against one.", "The states at the Fermi level are averaged over about 0.1 eV. Its bands overlap so little that this average may be what gives it most of them, so they and the Sommerfeld coefficient are only rough.", "Through its 5 Se, Co shares edges with 2 Co and 4 Ta. Through its 6 Se, Ta1 shares edges with 2 Co and 4 Ta, and a corner with 1 Ta (Ta–Se–Ta 128°). Through its 6 Se, Ta2 shares edges with 2 Co and 2 Ta, and a corner with 1 Ta (Ta–Se–Ta 128°).", "The strongest bonds, judged by their lengths, form layers, and the shortest contact between those is Se–Se at 3.44 Å.", "No lower state came from starting with parallel or opposed spins.", "It has no gap, as the valence and conduction bands overlap, by at least 0.06 eV.", "With spin–orbit coupling it has no gap, as the valence and conduction bands overlap by at least 0.11 eV. Without it there is none, as they overlap by at least 0.06 eV. The two overlaps come from different k-points, so a change in them needn't all be the coupling's.", "Its bands, in r²SCAN+rVV10, touch or overlap only slightly, and that functional can close a real gap."]}, "run_times": {"relaxation_and_ground_state": ["The learned potential PET-OMat, first guess at the structure, which DFT may not use (19 atoms): 10 s on 4 vCPUs (Intel Xeon).", "r²SCAN+rVV10 single point, 5 runs (19 atoms): from 21 s (96 k-points, light settings) to 3.6 min (90 k-points, spin-polarised, light settings) on 4 vCPUs, summing to 6.5 min.", "r²SCAN+rVV10 single point, 3 runs (19 atoms, spin-polarised, light settings): from 3 s to 4 s (both of those: 96 k-points) on one H100 GPU, summing to 11 s.", "r²SCAN+rVV10 single point, 8 runs (light settings): from 12 s (19 atoms, 90 k-points) to 1.7 min (38 atoms, 48 k-points, spin-polarised) on 16 vCPUs, summing to 6.7 min.", "r²SCAN+rVV10 relaxation, 5 runs (19 atoms): from 11 s (40 k-points, 6 steps) to 55 s (108 k-points, 7 steps) on 16 vCPUs (AMD EPYC), summing to 2.5 min.", "r²SCAN+rVV10 single point with band energies (19 atoms, 144 k-points, bands at 177 k-points): 4 s on one H100 GPU.", "r²SCAN+rVV10 single point with band energies (19 atoms, 144 k-points, bands at 42 k-points): 49 s on 4 vCPUs (AMD EPYC 9R45).", "r²SCAN+rVV10 single point with density of states (19 atoms, 100 k-points, 800-point k-mesh for the density of states): 34 s on 16 vCPUs (AMD EPYC).", "r²SCAN+rVV10+SOC single point with density of states (19 atoms, 100 k-points, 800-point k-mesh for the density of states): 91 s on 16 vCPUs (Intel Xeon 6975P-C).", "r²SCAN+rVV10+SOC single point with band energies (19 atoms, 100 k-points, bands at 13 k-points): 33 s on 16 vCPUs (AMD EPYC).", "Together these used 3.6 vCPU-hours and 15 s of an H100."]}}